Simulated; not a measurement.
{"formula": "Ba2Pd(AsO4)2", "space_group": "C2/m", "property": "Bader charges", "method": {"name": "r²SCAN, with Bader's analysis of the density", "program": "our DFT code", "known_error": "In our tests on over 100 crystals, our DFT code's and VASP's mean charges of an element differed by 0.01 e in the median, and by about 0.3 e at most, in perchlorates, where our DFT code's match a calculation with all the electrons."}, "notes": ["Sites are numbered by element in the order of the structure's list, and are given only where an element's atoms differ by 0.05 e or more.", "A Bader charge is not an oxidation state: in a salt it's usually smaller, and in an alloy it also counts how the atoms share the space.", "Our own script averages the atoms' charges, and gives any maximum of the density on a bond between two like atoms of a non-metal or metalloid to those atoms.", "The remaining notes are on the crystal's structure and ground state.", "In our tests on compounds of Rh, Ir, Pd, Pt or Au with oxygen or a halogen, the gap in r²SCAN was typically 30 to 50% narrower than HSE06's, which may itself be too wide."], "values": {"mean_charges_e": {"Ba": 1.68, "Pd": 0.95, "As": 2.76, "O": -1.23}, "charges_of_unlike_sites_e": {"O1": -1.28, "O2": -1.27, "O3": -1.18}, "mean_basin_volumes_Å3": {"Ba": 25.2, "Pd": 21.3, "As": 8.0, "O": 16.3}}, "structure": {"cell": {"a": 12.477, "b": 5.365, "c": 7.104, "beta": 106.21}, "sites": [["Ba", "4i", 0.3284, 0, 0.2849], ["Pd", "2a", 0, 0, 0], ["As", "4i", 0.3644, 0, 0.7946], ["O", "4i", 0.2336, 0, 0.6441], ["O", "4i", 0.4567, 0, 0.6657], ["O", "8j", 0.1268, 0.2488, 0.0512]], "relaxed_in": "r²SCAN", "starting_structure": "a calculated one, made by putting other elements into a structure from the Materials Project or the Crystallography Open Database and relaxing it with the learned potential PET-OMat"}, "ground_state": {"method": "r²SCAN", "program": "our DFT code", "energy_above_hull_meV_per_atom": 13, "magnetic_order": "none"}, "notes_on_the_results": {"notes": ["The basins leave out 4% of the cell, where the density is under 0.001 electrons per bohr³."]}, "run_times": {"this_property": ["Our DFT code, r²SCAN single point with Bader charges (13 atoms, 192 k-points): 30 s on 4 vCPUs (AMD EPYC)."]}}